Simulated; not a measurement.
{"formula": "CrSnO4", "space_group": "I-4m2", "property": "Mössbauer parameters", "of": {"nucleus": "119Sn"}, "method": {"name": "r²SCAN", "program": "dft", "known_error": "In our tests its isomer shifts missed 27 measured ones by 0.12 mm/s on average, and its splittings were typically a quarter off, and too large for tin(II)."}, "notes": ["The parameters are for atoms at rest. Velocities are for the γ ray of 23.87 keV. They are calculated without the U, on the structure and in the magnetic order that r²SCAN+U gave. The splitting has the sign of eQVzz, for the excited level's tabulated quadrupole moment Q of −132 mb (Stone, IAEA, INDC(NDS)-0833, 2021).", "The hyperfine field rests on the calculated magnetic order, leaves out its orbital and dipolar parts, and isn't given as a value. At Sb in Pd₂MnSb it was 15% too large (Phys. Rev. C 13, OSTI 7362589).", "The isomer shift is against CaSnO₃ or SnO₂, from the density at the nucleus by a straight line that is fitted to the measured shifts of 27 sites. How well it ranks similar crystals hasn't been tested.", "Spin–orbit coupling is left out, which can move the gradients at and beside Sn. In our tests it moved some heavy elements' by next to nothing, and Bi's in Bi₂Se₃ by over half.", "The gradients are those of the magnetic state, whose order, uneven filling of the orbitals or slight distortion can give a site a gradient or an asymmetry that the structure's symmetry forbids.", "The remaining notes are on the crystal's structure and ground state.", "r²SCAN+U can choose the wrong magnetic order, or give one to a crystal that really has none."], "caution": "The crystal's structure or ground state is in some doubt; see the notes after the results.", "structure": {"cell": {"a": 3.8, "c": 10.064}, "sites": [["Cr", "2a", 0, 0, 0], ["Sn", "2c", 0, 0.5, 0.25], ["O", "4e", 0, 0, 0.1927], ["O", "4f", 0, 0.5, 0.035]], "relaxed_in": "r²SCAN+U (U = 1 eV on Cr)", "starting_structure": "a calculated one from the Alexandria database"}, "values": {"sites": {"Sn": {"isomer_shift_mm_per_s": 0.1, "quadrupole_splitting_mm_per_s": -0.88, "Vzz_1e21_V_per_m2": 10.6, "asymmetry": 0, "Vzz_axis": "along c (towards a neighbouring O)", "contact_hyperfine_field_T": null}}}, "ground_state": {"method": "r²SCAN+U", "program": "dft", "energy_above_hull_meV_per_atom": 162, "magnetic_order": "ferromagnetic", "kind_of_order_is_decided_in_this_method": false}, "notes_on_the_results": {"notes": ["At Sn the calculation gives a contact hyperfine field of +27.3 T, counted as positive along the crystal's net spin moment.", "By Löwdin's projections, Sn's valence shell holds 0.80 s and 1.42 p electrons, of which the p orbital along the axis of Vzz holds 0.46 electrons, and the two across it 0.48 each on average. These counts move charge from anions to cations, so they compare only between sites with like neighbours, and to about 0.03 electron. In our tests an imbalance of under 0.2 electron followed the gradient poorly. In a few test crystals an s electron was worth about +3.6 mm/s of shift, and a p electron −0.4.", "The remaining notes are on the crystal's structure and ground state.", "Another structure of this formula, one from Alexandria in space group P2_1/c, lies 93 meV per atom below the crystal.", "The magnetic order is undecided, since the lowest states are too close to rank with confidence.", "The Cr ions lie on a symmetry axis and, by a rough count from the net moment, may have their d level partly filled, and no run started from a Jahn–Teller distortion that alternates from ion to ion. So r²SCAN+U could have missed a gap that needs such a distortion, or an order of the orbitals or charges.", "The electrons with a U may settle in several states, and this is the lowest that a search found in this cell.", "The crystal comes out as a metal with its U, which suits insulators: a U favours moments, and an order of charges or orbitals that would open a gap can be missed."]}, "run_times": {"this_property": ["r²SCAN single point, 3 runs (6 atoms, spin-polarised): from 18 s (147 k-points) to 84 s (1,200 k-points) on 4 vCPUs (Intel Xeon), summing to 2.4 min.", "r²SCAN single point with electric field gradients, 2 runs (6 atoms, spin-polarised): 38 s (3,087 k-points) and 68 s (5,400 k-points) on 16 vCPUs (Intel Xeon).", "Together these used 38 vCPU-minutes."]}}